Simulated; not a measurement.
{"formula": "Fe6NiGaN2", "space_group": "Fm-3m", "property": "optical response and colour of a metal", "method": {"name": "r²SCAN", "program": "dft", "known_error": "In our tests on 21 metals, its reflectance near 633 nm missed the measured one by 4 percentage points in the median, but by 19 to 28 in copper, TiN and AuAl₂, and in an earlier test by 38 in VN."}, "notes": ["The spectrum is that of independent particles, without local fields or spin–orbit coupling. The free electrons' damping isn't calculated, but taken as 0.1 eV. The transitions between bands are smeared by 0.1 eV, and their lifetimes, which would smooth peaks and dips, are left out.", "A reflectance is a flat surface's at normal incidence, and the colour is that of its mirror reflection in daylight. They and ε are means over polarisations. The film is free-standing and has that mean ε, and the sunlight is AM1.5G. The sphere is far smaller than the wavelength, and a value for a range is a mean over photon energy.", "These are the figures of the magnetic order that is given, and can change much with that order. The plasma energy and colour can be far off if the moments are false.", "The lowest plasmon is taken as the first energy at which ε₁ rises through zero with an ε₂ under 2, or under 5 if that zero is sharp. The strongest peak of energy loss can lie far higher. Over 8 eV ε₁ often grazes zero, so the plasmon can be many eV wide, and another zero could have counted. Its energy hasn't been tested against measurement.", "The remaining notes are on the crystal's structure and ground state.", "r²SCAN can give a metal moments that are too large, or that the real one lacks, and can choose the wrong order."], "structure": {"cell": {"a": 7.561}, "sites": [["Fe", "24d", 0, 0.25, 0.25], ["Ni", "4a", 0, 0, 0], ["Ga", "4b", 0.5, 0.5, 0.5], ["N", "8c", 0.25, 0.25, 0.25]], "relaxed_in": "r²SCAN", "starting_structure": "a calculated one, made by putting other elements into a structure from the Materials Project or the Crystallography Open Database and relaxing it with the learned potential PET-OMat"}, "values": {"unscreened_plasma_energy_of_free_electrons_eV": 3.12, "lowest_plasmon_eV": 14.22, "interband_onset_eV": null, "reflectance_percent": {"450 nm": 47, "550 nm": 46, "633 nm": 45, "650 nm": 45}, "permittivity_at_633_nm": {"ε1": 4.4, "ε2": 15}, "interband_ε2": {"0.5 eV": 59, "0.75 eV": 43, "1 eV": 30, "1.25 eV": 18, "1.5 eV": 22, "2 eV": 15, "3 eV": 14, "5 eV": 10}, "colour_CIELAB": {"L*": 73, "a*": 0, "b*": -1, "C*": 1}, "sunlight_absorbed_by_an_opaque_piece_percent": 47, "daylight_through_a_10_nm_film_percent": 29, "absorption_of_a_small_sphere_in_water_um2_per_um3": {"400 to 700 nm": 14, "700 to 1350 nm": 6.7}, "mean_interband_ε2_from_800_to_2500_nm": 31}, "ground_state": {"method": "r²SCAN", "program": "dft", "energy_above_hull_meV_per_atom": 147, "magnetic_order": "ferromagnetic"}, "notes_on_the_results": {"notes": ["The mean ε₁ first rises through zero at 1.29 eV, but with an ε₂ of 18 that is too damped to count as a plasmon. The lowest zero that is sharp, or has little loss, is the plasmon at 14.22 eV.", "Up to 8 eV, the mean ε₂ of the transitions between bands has a local peak of 9.7 at 6.0 eV. It is already over 1 at 0.3 eV, the lowest energy that is looked at, so no onset is given. A clear window, in which it stays under 1 just above the plasmon, is looked for only where the plasmon lies under 5 eV.", "The absorption of a small sphere of it in water has no strong, clear peak between 0.5 and 5 eV, but rises to 46 μm² per μm³ by 5 eV. The sphere's plasmon needs ε₁ near −3.5 and a small ε₂."]}, "run_times": {"this_property": ["r²SCAN single point with independent-particle optics (10 atoms, 9×9×9 k-mesh, 149 bands, k·p interpolation between the k-points, spin-polarised): 1.7 min on 4 vCPUs (AMD EPYC)."]}}